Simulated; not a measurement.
{"material": "amorphous SiO₂/largely crystalline HfO₂ with an oxide layer of 75% Ag and 25% Mg", "family": "dipole layers between amorphous silica and largely crystalline hafnia", "design": {"dopant": "Mg", "codopant": "Ag", "share": 75}, "added_cations_1e14_per_cm2": {"Ag": 5.44, "Mg": 1.81}, "method": "Learned potentials made this structure. NEP89 quenched the two films, and PET-MAD relaxed them, and then, with every mass set to 25 u, melted the middle of the stack at 5000 K, held it at 3200 K for 4.5 ps, cooled it to 1400 K in 9 ps and then to 100 K, and relaxed it. r²SCAN at 500 eV (PAW, Γ point, dipole correction) then relaxed it for up to 12 steps, towards 0.12 eV/Å. Atoms tagged 0 stayed where the potentials put them, and those tagged 2 moved as one body. The undoped stacks' and crystalline oxides' values were calculated beforehand in the DFT code, with the same PAW files. A threshold shift is the vacuum step of a blank, which is the same stack with a layer of HfO₂, less this stack's.", "check_against_measurements": "This method missed its check: for six elements, differences between mean shifts were 0.32 V off, where 0.25 was allowed and predicting no change gives 0.44. That supports a large change's direction, and not its size. The other quantities are unchecked. No measured shift was compared for Ag.", "limits": "There is no silicon channel, gate metal or fixed charge, and the layer was put at the interface by hand. The potentials have no explicit long-range electrostatics. PET-MAD's energies favour large dipoles more than r²SCAN's do, so it probably exaggerates differences between layers. The slab's free faces can set its gap. The melt's height is fixed by an assumed volume for each oxide, which the added thickness mostly repeats.", "note": "This is one small glass. Its step scatters from glass to glass by 0.6 to 1.2 V, depending on the layer, so only the mean of many is a prediction. A state's shares are as the DFT code divides it among the atoms, and another division would give other shares.", "zero_of_the_shifts": "The blank only adds HfO₂ to HfO₂, which should shift nothing, yet its vacuum step lies 0.26 ± 0.05 V from that of the stack with no layer, for an unknown cause. So the zero of these shifts is unsure by about that much, and those from the blank were mostly more negative than the measured ones.", "threshold_shift_of_all_cells_V": {"mean": -0.831, "standard_error": 0.078, "cells": 123, "mean_from_the_stack_with_no_layer": -0.569}, "r2SCAN": {"vacuum_step_hafnia_less_silica_eV": -0.368, "slab_gap_eV": 1.932, "highest_filled_state_shares": {"O": 0.4, "Si": 0.01, "Hf": 0.02, "Ag": 0.57, "Mg": 0.0}, "lowest_empty_state_shares": {"O": 0.45, "Si": 0.09, "Hf": 0.0, "Ag": 0.44, "Mg": 0.02}, "threshold_shift_V": -1.06, "largest_force_left_eV_per_angstrom": 0.115, "dopants": {"Ag": {"effective_coordination_number": 3.12, "oxygen_bond_angstrom": 2.303, "share_of_its_oxygens_on_Si": 0.53, "share_of_its_oxygens_on_Hf": 0.53}, "Mg": {"effective_coordination_number": 3.43, "oxygen_bond_angstrom": 1.949, "share_of_its_oxygens_on_Si": 0.83, "share_of_its_oxygens_on_Hf": 0.17}}, "Si_O_Si_bridges": 43, "oxygens_on_one_Si": 10, "O_O_bonds": 0}, "structure_from_the_learned_potentials": {"cell_angstrom": [10.5, 10.5, 28.0], "elements": "O Si Si Si O O O Si O O O Si Si O Si O Si Si Si O Si O O Si O O O Si Si O O O O O Si O O Si O O Si O O O O Si O O Si O O O O Si O Si O O O Si Si O O Si O O O O O O O O O O O O O O O Hf O O O Hf O O O Hf O O Hf O Hf O O O O Hf O O O Hf O O Hf O O Hf Hf Hf O O O Hf O Hf O O O O O Hf Hf Hf Hf O O O Hf Hf O O Hf O O O Hf Hf Hf O Hf O O O Ag O Ag O Ag Mg O O Ag O Ag Mg Ag", "tags": "0011110000011011100100011010011000111010011111001101010011111000110111101221211111121212122121112112222112212112212122121212211112221222112122211111111111111", "positions_angstrom": [[3.377, 3.662, 5.754], [4.443, 4.417, 6.738], [6.92, 6.233, 8.952], [3.08, 3.09, 14.8], [7.202, 7.87, 13.023], [10.012, 5.823, 11.034], [4.053, 10.207, 8.202], [3.452, 9.07, 7.2], [10.32, 10.194, 5.567], [0.429, 7.787, 6.851], [9.6, 4.135, 7.065], [2.405, 8.568, 12.729], [4.903, 0.556, 9.39], [0.727, 4.237, 5.11], [8.039, 2.813, 12.595], [5.352, 2.148, 9.28], [9.567, 7.229, 10.437], [1.226, 7.245, 8.199], [0.24, 4.218, 8.184], [2.584, 3.918, 13.365], [5.361, 7.169, 6.682], [0.87, 9.965, 8.022], [9.397, 2.346, 5.076], [8.464, 8.81, 12.743], [1.033, 1.039, 9.84], [4.699, 8.564, 6.295], [8.547, 1.874, 13.783], [9.644, 3.925, 5.478], [10.428, 0.563, 8.697], [2.25, 6.992, 12.317], [9.023, 0.316, 9.54], [4.219, 6.012, 6.615], [7.773, 5.666, 7.71], [6.551, 6.678, 5.69], [2.174, 0.555, 10.914], [6.066, 4.962, 9.669], [10.042, 3.689, 9.522], [0.819, 9.331, 6.522], [6.848, 3.839, 13.119], [2.749, 7.837, 8.037], [1.814, 3.294, 5.957], [8.026, 6.996, 9.858], [1.848, 9.632, 11.579], [5.391, 6.779, 19.275], [7.563, 2.021, 11.202], [2.629, 3.355, 11.833], [6.019, 4.172, 6.345], [0.948, 5.666, 8.295], [7.745, 0.496, 10.596], [6.366, 10.46, 9.818], [9.992, 1.498, 7.444], [9.533, 8.24, 11.652], [1.41, 1.772, 5.546], [4.96, 3.694, 9.603], [2.364, 9.515, 6.071], [7.235, 5.285, 6.2], [6.08, 4.94, 15.588], [2.243, 1.806, 11.963], [0.28, 7.749, 9.448], [10.312, 4.273, 11.016], [5.648, 4.385, 14.131], [4.112, 3.984, 8.262], [5.928, 7.349, 8.21], [10.37, 1.303, 5.862], [4.784, 5.639, 13.489], [1.432, 4.165, 11.12], [1.483, 3.366, 7.554], [7.932, 10.141, 11.942], [3.742, 0.509, 10.492], [9.414, 3.589, 12.128], [3.98, 3.737, 10.94], [8.346, 4.826, 5.084], [1.838, 1.501, 19.265], [3.606, 5.425, 21.106], [0.105, 0.174, 21.103], [8.871, 2.045, 19.198], [7.105, 7.952, 20.916], [7.519, 4.489, 17.908], [1.551, 8.83, 14.071], [3.604, 8.0, 18.737], [0.44, 9.368, 16.798], [9.098, 6.644, 15.467], [4.691, 3.054, 14.431], [0.106, 3.951, 22.492], [3.471, 9.384, 17.219], [8.854, 2.658, 22.863], [5.126, 3.944, 18.462], [1.856, 1.288, 21.385], [10.359, 4.414, 17.434], [5.355, 7.91, 22.871], [3.606, 3.95, 22.488], [5.686, 9.975, 15.591], [5.357, 1.287, 21.386], [1.551, 6.405, 15.317], [1.925, 6.795, 19.18], [9.308, 9.076, 14.108], [3.604, 2.699, 20.902], [0.194, 7.956, 15.312], [5.31, 1.509, 19.301], [1.86, 5.098, 22.922], [3.606, 0.172, 21.1], [8.856, 6.543, 21.403], [1.855, 2.657, 22.856], [6.858, 1.44, 17.234], [1.822, 5.556, 17.207], [8.856, 10.354, 22.919], [0.106, 5.427, 21.11], [7.208, 8.195, 18.9], [0.105, 9.207, 22.498], [1.869, 0.185, 17.539], [2.798, 4.172, 15.953], [5.356, 2.656, 22.858], [0.098, 2.703, 20.904], [8.929, 5.844, 17.258], [5.356, 5.096, 22.921], [0.098, 8.299, 18.823], [0.097, 7.954, 20.917], [8.853, 7.911, 22.878], [1.789, 9.373, 19.087], [7.104, 2.7, 20.903], [7.077, 7.041, 17.262], [8.855, 1.29, 21.388], [7.001, 2.715, 18.721], [5.358, 6.539, 21.399], [7.107, 3.95, 22.491], [0.218, 6.959, 17.348], [3.567, 1.471, 17.293], [0.375, 1.558, 17.162], [5.194, 0.219, 17.348], [3.606, 9.206, 22.495], [7.108, 5.426, 21.108], [1.857, 10.353, 22.916], [0.213, 2.809, 18.646], [5.355, 10.352, 22.917], [1.853, 7.911, 22.87], [8.858, 5.098, 22.924], [5.628, 5.574, 17.426], [3.57, 2.768, 18.835], [7.106, 9.205, 22.497], [5.54, 9.29, 18.714], [1.856, 6.54, 21.4], [7.107, 0.172, 21.103], [3.604, 7.95, 20.914], [8.891, 6.765, 19.223], [7.068, 0.697, 14.63], [3.997, 8.772, 12.994], [3.728, 0.011, 14.47], [8.836, 9.324, 18.697], [8.852, 0.286, 16.767], [2.75, 5.862, 13.882], [2.036, 4.021, 18.64], [3.739, 6.463, 17.309], [0.11, 1.561, 14.499], [2.324, 1.687, 14.868], [7.351, 8.434, 15.43], [5.391, 7.476, 13.113], [2.862, 6.258, 10.383]]}, "structure_after_r2SCAN": {"cell_angstrom": [10.5, 10.5, 28.0], "elements": "O Si Si Si O O O Si O O O Si Si O Si O Si Si Si O Si O O Si O O O Si Si O O O O O Si O O Si O O Si O O O O Si O O Si O O O O Si O Si O O O Si Si O O Si O O O O O O O O O O O O O O O Hf O O O Hf O O O Hf O O Hf O Hf O O O O Hf O O O Hf O O Hf O O Hf Hf Hf O O O Hf O Hf O O O O O Hf Hf Hf Hf O O O Hf Hf O O Hf O O O Hf Hf Hf O Hf O O O Ag O Ag O Ag Mg O O Ag O Ag Mg Ag", "tags": "0011110000011011100100011010011000111010011111001101010011111000110111101221211111121212122121112112222112212112212122121212211112221222112122211111111111111", "positions_angstrom": [[3.377, 3.662, 5.754], [4.443, 4.417, 6.738], [6.937, 6.246, 8.953], [3.338, 3.102, 14.704], [7.449, 7.855, 13.086], [10.053, 5.832, 10.991], [4.053, 10.207, 8.202], [3.452, 9.07, 7.2], [10.32, 10.194, 5.567], [0.429, 7.787, 6.851], [9.6, 4.135, 7.065], [2.634, 8.594, 12.536], [4.953, 0.591, 9.349], [0.727, 4.237, 5.11], [8.222, 2.819, 12.546], [5.466, 2.159, 9.15], [9.596, 7.241, 10.415], [1.226, 7.245, 8.199], [0.24, 4.218, 8.184], [2.751, 3.934, 13.301], [5.361, 7.169, 6.682], [0.87, 9.965, 8.022], [9.397, 2.346, 5.076], [8.655, 8.848, 12.741], [1.038, 1.081, 9.803], [4.699, 8.564, 6.295], [8.756, 1.899, 13.728], [9.644, 3.925, 5.478], [10.428, 0.563, 8.697], [2.448, 7.013, 12.147], [9.033, 0.274, 9.51], [4.219, 6.012, 6.615], [7.773, 5.666, 7.71], [6.551, 6.678, 5.69], [2.211, 0.613, 10.844], [6.087, 4.969, 9.644], [10.089, 3.679, 9.529], [0.819, 9.331, 6.522], [7.071, 3.899, 13.0], [2.749, 7.837, 8.037], [1.814, 3.294, 5.957], [8.041, 7.011, 9.858], [1.989, 9.632, 11.408], [5.809, 6.82, 19.123], [7.697, 2.025, 11.173], [2.707, 3.354, 11.783], [6.019, 4.172, 6.345], [0.948, 5.666, 8.295], [7.794, 0.488, 10.596], [6.387, 10.476, 9.842], [9.992, 1.498, 7.444], [9.649, 8.278, 11.595], [1.41, 1.772, 5.546], [5.023, 3.672, 9.56], [2.364, 9.515, 6.071], [7.235, 5.285, 6.2], [6.334, 5.002, 15.435], [2.211, 1.836, 11.926], [0.272, 7.767, 9.408], [10.433, 4.301, 10.99], [5.874, 4.443, 13.998], [4.112, 3.984, 8.262], [5.928, 7.349, 8.21], [10.37, 1.303, 5.862], [5.007, 5.687, 13.34], [1.558, 4.235, 11.061], [1.483, 3.366, 7.554], [8.005, 10.127, 11.929], [3.777, 0.701, 10.423], [9.609, 3.573, 12.114], [4.071, 3.661, 10.9], [8.346, 4.826, 5.084], [2.26, 1.549, 19.103], [4.034, 5.485, 20.946], [0.532, 0.234, 20.943], [9.291, 2.087, 19.04], [7.532, 8.012, 20.756], [7.924, 4.497, 17.703], [1.854, 8.872, 13.909], [4.015, 8.051, 18.581], [0.838, 9.425, 16.656], [9.508, 6.648, 15.317], [4.929, 3.108, 14.269], [0.533, 4.011, 22.332], [3.858, 9.423, 17.076], [9.282, 2.717, 22.703], [5.551, 3.981, 18.331], [2.283, 1.348, 21.226], [10.782, 4.465, 17.306], [5.782, 7.97, 22.712], [4.034, 4.009, 22.329], [5.93, 9.935, 15.424], [5.785, 1.346, 21.226], [1.939, 6.474, 15.2], [2.328, 6.847, 19.028], [9.603, 9.152, 14.026], [4.032, 2.758, 20.743], [0.548, 7.998, 15.193], [5.721, 1.544, 19.136], [2.287, 5.157, 22.763], [4.033, 0.231, 20.94], [9.283, 6.603, 21.243], [2.282, 2.717, 22.697], [7.261, 1.448, 17.075], [2.207, 5.611, 17.097], [9.283, 10.414, 22.76], [0.534, 5.487, 20.95], [7.624, 8.236, 18.747], [0.532, 9.266, 22.339], [2.273, 0.24, 17.385], [3.104, 4.169, 15.872], [5.783, 2.716, 22.698], [0.526, 2.762, 20.745], [9.336, 5.864, 17.115], [5.784, 5.156, 22.762], [0.507, 8.358, 18.676], [0.524, 8.014, 20.757], [9.28, 7.971, 22.718], [2.194, 9.426, 18.938], [7.532, 2.76, 20.744], [7.49, 7.052, 17.126], [9.282, 1.35, 21.229], [7.419, 2.737, 18.55], [5.785, 6.598, 21.24], [7.534, 4.009, 22.331], [0.606, 7.017, 17.206], [3.978, 1.523, 17.125], [0.783, 1.618, 17.011], [5.58, 0.25, 17.184], [4.033, 9.265, 22.335], [7.535, 5.485, 20.948], [2.284, 10.412, 22.757], [0.636, 2.857, 18.498], [5.782, 10.412, 22.758], [2.28, 7.97, 22.71], [9.285, 5.158, 22.764], [6.02, 5.614, 17.303], [3.987, 2.813, 18.677], [7.533, 9.264, 22.338], [5.95, 9.318, 18.541], [2.283, 6.6, 21.24], [7.534, 0.232, 20.943], [4.031, 8.01, 20.755], [9.299, 6.805, 19.07], [7.283, 0.688, 14.49], [4.235, 8.813, 12.699], [4.079, 0.076, 14.212], [9.24, 9.369, 18.55], [9.249, 0.346, 16.565], [3.001, 5.894, 13.708], [2.458, 4.074, 18.52], [4.142, 6.512, 17.173], [0.359, 1.541, 14.421], [2.622, 1.678, 14.76], [7.73, 8.524, 15.43], [5.619, 7.549, 13.078], [3.074, 6.256, 10.24]]}, "run_times": ["melt and quench of 2 cells with the learned potential PET-MAD, 64 runs (157 atoms): 2,581 to 6,597 s each on 4 vCPUs (AMD EPYC, Intel Xeon).", "r²SCAN relaxation, 125 runs (157 atoms): 120 to 1,118 s each on 16 vCPUs (AMD EPYC, Intel Xeon).", "HSE06 single point, 4 runs (157 atoms): 373 to 488 s each on 16 vCPUs (AMD EPYC)."]}